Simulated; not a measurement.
{"formula": "Cs2Au2SeS", "space_group": "Amm2", "property": "spin–orbit splittings at the band edges", "method": {"name": "r²SCAN with spin–orbit coupling", "program": "dft", "known_error": "In our tests on 11 semiconductors with no atom heavier than tellurium, r²SCAN's split-off energies were typically 5% under the measured ones (in Carrier and Wei, arXiv:cond-mat/0403409), while its gaps are usually too narrow, and its spin splittings have had only one test against measurement (Sakano et al., arXiv:1205.3005)."}, "notes": ["The bands, and so the gap, were made self-consistent with spin–orbit coupling, with no atom moved.", "Coordinates of k are in the reciprocal axes of the conventional cell.", "The remaining notes are on the crystal's structure and ground state.", "The gap in r²SCAN+rVV10 is typically 20 to 30% too narrow, by our tests.", "With spin–orbit coupling a gap in r²SCAN+rVV10 is usually too narrow, so it needn't be nearer the real one than the gap without."], "values": {"r²SCAN_gap_without_the_coupling_eV": 2.14, "r²SCAN_gap_with_the_coupling_eV": 2.01, "valence_top_at": "zone-boundary point k = (0, 0, 1)", "conduction_bottom_at": "near k = (0, 0, 0.08)", "valence_spin_splitting_meV": 0, "valence_spin_splitting_coefficient_α_eV_Å": "under 0.05", "conduction_spin_splitting_meV": 0}, "structure": {"cell": {"a": 6.732, "b": 7.015, "c": 8.53}, "sites": [["Cs", "2a", 0, 0, 0], ["Cs", "2b", 0.5, 0, 0.2503], ["Au", "4c", 0.257, 0, 0.6315], ["Se", "2a", 0, 0, 0.4307], ["S", "2b", 0.5, 0, 0.8241]], "relaxed_in": "r²SCAN+rVV10", "starting_structure": "a calculated one from the Open Quantum Materials Database"}, "ground_state": {"method": "r²SCAN+rVV10", "program": "dft", "energy_above_hull_meV_per_atom": 1, "magnetic_order": "none"}, "notes_on_the_results": {"notes": ["Without the coupling, neither edge is a threefold level that lies clear of the other bands, so no split-off energy is given.", "Spins at the valence edge: the band's two branches lie within 1 meV of each other. Near the zone-boundary point k = (0, 0, 1) they have no splitting that is linear in k, or one with a coefficient under 0.05 eV Å. The fit gives about 0.016, which is too small to be resolved here.", "Spins at the conduction edge: the band's two branches lie within 1 meV of each other. The edge lies 0.061 Å⁻¹ from Γ, where time reversal makes them meet, and 6.2 meV lower than the band there. That is more than the splitting, so the edge has been moved by something else, and no linear coefficient describes it."]}, "run_times": {"this_property": ["r²SCAN single point, 2 runs (6 atoms): 10 s (48 k-points) and 28 s (192 k-points) on 4 vCPUs.", "r²SCAN single point with band energies, 3 runs (6 atoms, 48 k-points): from 10 s (bands at 8 k-points) to 38 s (bands at 70 k-points) on 4 vCPUs, summing to 58 s.", "r²SCAN+SOC single point with band energies (6 atoms, 48 k-points, with a search for the band edges over many further k-points): 21 s on 16 vCPUs (AMD EPYC).", "Together these used 12 vCPU-minutes."]}}